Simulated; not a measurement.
{"formula": "YZrZn17", "space_group": "R3m", "property": "relaxed structure and formation energy", "method": {"name": "r²SCAN", "program": "dft", "known_error": "On alloys and other crystals with few anions or none in our tests, it missed measured formation enthalpies by 0.05 eV per atom and volumes by 1.5% on average. Its competing phases and elements may have used any of our builds. Put on one zero, their energies agreed within 0.13 meV per atom in nine of ten, but about one magnetic run in fifty ended in another state."}, "notes": ["A learned potential took the relaxation's first steps, and DFT finished it. No distortion of lower symmetry was looked for, except any that an order of spins or orbitals brings, so the crystal may be unstable against one.", "The hull is built from a list of measured and predicted phases of these elements, in the same method. Most of those were relaxed by a learned potential and then loosely by DFT, which in a few left the potential's cell as it was.", "In our tests the cohesive energies of 22 transition metals missed by 0.4 eV per atom on average, and a compound carries its elements' errors in proportion.", "The states at the Fermi level are averaged over about 0.1 eV.", "A label such as Zn1 counts that element's sites, in the structure's order.", "The formation energy is relative to hcp Y (ferromagnetic in r²SCAN, unlike the real metal; the moments lower that metal by about 40 meV per Y atom), ω-Zr (lower in r²SCAN than its usual form) and hcp Zn.", "Our list of phases has no other structure of this formula, so none was compared."], "values": {"formation_energy_eV_per_atom": -0.234, "energy_above_hull_meV_per_atom": 3, "cohesive_energy_eV_per_atom": 2.07, "band_gap_eV": 0.0, "states_at_fermi_level_per_eV_per_atom": 0.18, "unenhanced_sommerfeld_coefficient_mJ_per_K2_per_mol_of_atoms": 0.43, "density_g_per_cm3": 7.5, "volume_Å3_per_atom": 15.05, "magnetic_order": "none", "dimensions_of_bonding": 3, "is_polar": true, "nearest_neighbours_Å": {"Zn–Zn": 2.49, "Zr–Zn": 2.94, "Y–Zn": 3.07}, "neighbours": {"Y": "19 Zn at 3.07 to 3.33 Å", "Zr": "19 Zn at 2.94 to 3.44 Å", "Zn1": "13 Zn at 2.57 to 2.94 Å and 1 Zr at 2.94 Å", "Zn2": "13 Zn at 2.57 to 2.90 Å and 1 Y at 3.07 Å", "Zn3": "9 Zn at 2.49 to 2.75 Å, 1 Y at 3.16 Å and 2 Zr at 3.21 and 3.44 Å", "Zn4": "10 Zn at 2.52 to 2.69 Å, 1 Y at 3.30 Å and 1 Zr at 3.35 Å [icosahedron]", "Zn5": "9 Zn at 2.49 to 2.88 Å, 1 Zr at 3.11 Å and 2 Y at 3.32 and 3.33 Å [distorted icosahedron]", "Zn6": "10 Zn at 2.52 to 2.94 Å, 1 Zr at 3.08 Å and 1 Y at 3.10 Å"}, "lowest_mixture_of_other_formulas": [{"formula": "Y2Zn17", "space_group": "R-3m", "share_of_atoms": 0.5, "formation_energy_eV_per_atom": -0.283, "structure_is_from": "the Materials Project"}, {"formula": "Zr5Zn39", "space_group": "C2/m", "share_of_atoms": 0.386, "formation_energy_eV_per_atom": -0.203, "structure_is_from": "the Materials Project"}, {"formula": "ZrZn12", "space_group": "I4/mmm", "share_of_atoms": 0.114, "formation_energy_eV_per_atom": -0.151, "structure_is_from": "Alexandria"}], "energy_above_that_mixture_meV_per_atom": 3}, "structure": {"cell": {"a": 8.778, "c": 12.856}, "sites": [["Y", "3a", 0, 0, -0.0005], ["Zr", "3a", 0, 0, 0.3318], ["Zn", "3a", 0, 0, 0.5608], ["Zn", "3a", 0, 0, 0.7608], ["Zn", "9b", 0.1652, 0.8348, 0.1489], ["Zn", "9b", 0.169, 0.831, 0.4986], ["Zn", "9b", 0.1753, 0.8247, 0.8451], ["Zn", "18c", 0.0358, 0.367, 0.331]], "relaxed_in": "r²SCAN", "before_relaxation": {"source": "a calculated one from the Alexandria database", "space_group": "R3m", "cell": {"a": 8.897, "c": 13.056}, "sites": [["Y", "3a", 0, 0, 0], ["Zr", "3a", 0, 0, 0.3328], ["Zn", "3a", 0, 0, 0.5601], ["Zn", "3a", 0, 0, 0.7603], ["Zn", "9b", 0.1669, 0.8331, 0.148], ["Zn", "9b", 0.171, 0.829, 0.4999], ["Zn", "9b", 0.1782, 0.8218, 0.846], ["Zn", "18c", 0.0348, 0.3655, 0.3315]]}}, "notes_on_the_results": {"notes": ["The relaxed crystal is itself among the listed phases, one from Alexandria.", "No lower state came from starting with parallel or opposed spins."]}, "run_times": {"relaxation_and_ground_state": ["The learned potential PET-MAD, first guess at the structure, which DFT may not use (19 atoms): 15 s on 4 vCPUs (AMD EPYC).", "r²SCAN single point, 9 runs: from 21 s (19 atoms, 50 k-points, spin-polarised) to 4.3 min (38 atoms, 64 k-points, spin-polarised, light settings) on 4 vCPUs, summing to 10 min.", "r²SCAN relaxation (19 atoms, 175 k-points, 5 steps): 40 s on 4 vCPUs (AMD EPYC 9R45).", "r²SCAN single point with band energies (19 atoms, 175 k-points, bands at 98 k-points): 2.3 min on 4 vCPUs (Intel Xeon Platinum 8488C).", "Together these used 54 vCPU-minutes."]}}